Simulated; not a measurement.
{"formula": "Nb6MoRu5", "space_group": "Immm", "property": "Mössbauer parameters", "of": {"nucleus": "99Ru"}, "method": {"name": "r²SCAN", "program": "dft", "known_error": "In our tests its isomer shifts missed 11 measured ones by 0.06 mm/s on average, of a range of 1.9."}, "notes": ["The parameters are for atoms at rest. Velocities are for the γ ray of 89.4 keV. The coupling is eQVzz, for the excited level's tabulated quadrupole moment Q of +231 mb (Stone, IAEA, INDC(NDS)-0833, 2021). A site's number counts its element's sites in the structure's order.", "The isomer shift is against Ru metal, from the density at the nucleus by a straight line that is fitted to the measured shifts of 11 sites. Four of those are complex ions, which we calculated in salts of our own choice. We haven't compared this nucleus's calculated couplings with measured ones."], "structure": {"cell": {"a": 4.428, "b": 6.453, "c": 13.343}, "sites": [["Nb", "4g", 0, 0.2439, 0], ["Nb", "8l", 0, 0.2543, 0.3352], ["Mo", "2b", 0, 0.5, 0.5], ["Ru", "2c", 0.5, 0.5, 0], ["Ru", "4i", 0, 0, 0.1752], ["Ru", "4j", 0.5, 0, 0.3372]], "relaxed_in": "r²SCAN", "starting_structure": "a calculated one from the Alexandria database"}, "values": {"sites": {"Ru1": {"isomer_shift_mm_per_s": 0.02, "quadrupole_coupling_mm_per_s": -0.21, "Vzz_1e21_V_per_m2": -2.69, "asymmetry": 0.3, "Vzz_axis": "along b"}, "Ru2": {"isomer_shift_mm_per_s": 0.05, "quadrupole_coupling_mm_per_s": 0.31, "Vzz_1e21_V_per_m2": 4.01, "asymmetry": 0.29, "Vzz_axis": "along b"}, "Ru3": {"isomer_shift_mm_per_s": 0.0, "quadrupole_coupling_mm_per_s": 0.2, "Vzz_1e21_V_per_m2": 2.57, "asymmetry": 0.07, "Vzz_axis": "along b"}}, "mean_isomer_shift_mm_per_s": 0.03}, "ground_state": {"method": "r²SCAN", "program": "dft", "energy_above_hull_meV_per_atom": 47, "magnetic_order": "none"}, "notes_on_the_results": {"notes": ["At Ru3, a coarser mesh of k-points changes the quadrupole coupling by 0.01 mm/s.", "By Löwdin's projections, Ru1's d orbitals hold 7.28 electrons, and dxy + dx²−y² − (dxz + dyz)/2 − dz² is −0.01, with z along the axis of Vzz; Ru2's d orbitals hold 7.29 electrons, and dxy + dx²−y² − (dxz + dyz)/2 − dz² is −0.02, with z along the axis of Vzz; Ru3's d orbitals hold 7.32 electrons, and dxy + dx²−y² − (dxz + dyz)/2 − dz² is −0.02, with z along the axis of Vzz. These counts move charge from anions to cations, so they compare only between sites with like neighbours, and to about 0.03 electron. A positive imbalance makes Vzz more positive, but uneven p orbitals, which aren't counted, often outweigh it."]}, "run_times": {"this_property": ["r²SCAN single point with electric field gradients, 2 runs (12 atoms): 9 s (480 k-points) and 25 s (960 k-points) on 16 vCPUs.", "r²SCAN single point (12 atoms, 480 k-points): 12 s on 16 vCPUs (AMD EPYC).", "Together these used 12 vCPU-minutes."]}}